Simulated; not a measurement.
{"material": "amorphous SiO₂/largely crystalline HfO₂ with an oxide layer of 75% Cs and 25% Pb", "family": "dipole layers between amorphous silica and largely crystalline hafnia", "design": {"dopant": "Cs", "codopant": "Pb", "share": 25}, "added_cations_1e14_per_cm2": {"Cs": 5.44, "Pb": 1.81}, "method": "Learned potentials made this structure. NEP89 quenched the two films, and PET-MAD relaxed them, and then, with every mass set to 25 u, melted the middle of the stack at 5000 K, held it at 3200 K for 4.5 ps, cooled it to 1400 K in 9 ps and then to 100 K, and relaxed it. r²SCAN at 500 eV (PAW, Γ point, dipole correction) then relaxed it for up to 12 steps, towards 0.12 eV/Å. Atoms tagged 0 stayed where the potentials put them, and those tagged 2 moved as one body. The undoped stacks' and crystalline oxides' values were calculated beforehand in the DFT code, with the same PAW files. A threshold shift is the vacuum step of a blank, which is the same stack with a layer of HfO₂, less this stack's.", "check_against_measurements": "This method missed its check: for six elements, differences between mean shifts were 0.32 V off, where 0.25 was allowed and predicting no change gives 0.44. That supports a large change's direction, and not its size. The other quantities are unchecked. No measured shift was compared for Cs. No measured shift was compared for Pb.", "limits": "There is no silicon channel, gate metal or fixed charge, and the layer was put at the interface by hand. The potentials have no explicit long-range electrostatics. PET-MAD's energies favour large dipoles more than r²SCAN's do, so it probably exaggerates differences between layers. The slab's free faces can set its gap. The melt's height is fixed by an assumed volume for each oxide, which the added thickness mostly repeats.", "note": "This is one small glass. Its step scatters from glass to glass by 0.6 to 1.2 V, depending on the layer, so only the mean of many is a prediction. A state's shares are as the DFT code divides it among the atoms, and another division would give other shares.", "zero_of_the_shifts": "The blank only adds HfO₂ to HfO₂, which should shift nothing, yet its vacuum step lies 0.26 ± 0.05 V from that of the stack with no layer, for an unknown cause. So the zero of these shifts is unsure by about that much, and those from the blank were mostly more negative than the measured ones.", "threshold_shift_of_all_cells_V": {"mean": -2.036, "standard_error": 0.105, "cells": 127, "mean_from_the_stack_with_no_layer": -1.767}, "r2SCAN": {"vacuum_step_hafnia_less_silica_eV": -1.043, "slab_gap_eV": 3.807, "highest_filled_state_shares": {"O": 0.92, "Si": 0.04, "Hf": 0.0, "Cs": 0.02, "Pb": 0.01}, "lowest_empty_state_shares": {"O": 0.4, "Si": 0.0, "Hf": 0.1, "Cs": 0.08, "Pb": 0.42}, "threshold_shift_V": 0.309, "largest_force_left_eV_per_angstrom": 0.066, "dopants": {"Cs": {"effective_coordination_number": 4.5, "oxygen_bond_angstrom": 2.972, "share_of_its_oxygens_on_Si": 0.62, "share_of_its_oxygens_on_Hf": 0.38}, "Pb": {"effective_coordination_number": 3.72, "oxygen_bond_angstrom": 2.357, "share_of_its_oxygens_on_Si": 0.12, "share_of_its_oxygens_on_Hf": 0.88}}, "Si_O_Si_bridges": 46, "oxygens_on_one_Si": 4, "O_O_bonds": 0}, "structure_from_the_learned_potentials": {"cell_angstrom": [10.5, 10.5, 30.0], "elements": "O O Si O O O O O O O Si O O O Si Si O O Si Si O O Si Si O O Si O Si Si O Si Si Si Si Si O Si Si O Si O Si O O O O O Si O O O O O O Si O O O O O O O Si O O Si O O O O O O Hf Hf Hf O O O Hf O O O O O Hf O O O Hf Hf Hf O O O Hf O O O O O Hf O O O O O O O Hf O O O O Hf O Hf O O Hf Hf O O O Hf O O O O O Hf O Hf Hf Hf Hf O Hf O O O Hf O Hf Cs O Cs Cs Cs Pb Cs O O O Pb O Cs", "tags": "1010001011010010111101101000001110001111111110101111000010000010000101112211222121112211111212222121121221212212111112122111222222211112111222211111111111111", "positions_angstrom": [[8.421, 8.751, 9.877], [10.096, 2.97, 5.966], [1.06, 9.698, 11.141], [10.276, 7.886, 8.089], [8.275, 9.634, 7.445], [0.673, 5.413, 7.207], [8.137, 4.543, 10.358], [6.567, 9.819, 5.3], [1.161, 6.258, 9.633], [1.001, 0.581, 11.976], [7.968, 6.648, 6.314], [6.381, 6.471, 10.538], [10.433, 0.871, 7.51], [6.603, 4.826, 8.307], [6.291, 7.124, 12.053], [10.237, 1.318, 5.955], [4.869, 3.112, 13.272], [0.698, 0.757, 14.608], [8.202, 1.437, 11.684], [2.217, 5.483, 10.594], [8.426, 7.992, 5.459], [4.019, 2.042, 11.024], [5.29, 2.853, 11.781], [3.906, 7.888, 7.865], [3.45, 6.498, 10.87], [9.047, 0.356, 5.331], [1.273, 0.52, 8.341], [5.052, 3.951, 6.485], [8.095, 9.594, 5.833], [8.754, 8.41, 8.397], [8.76, 1.966, 10.256], [3.777, 8.076, 10.865], [3.239, 2.598, 9.691], [2.573, 0.771, 5.801], [4.541, 2.48, 6.936], [5.128, 10.182, 5.966], [2.492, 8.948, 11.446], [0.363, 1.474, 13.237], [8.682, 8.916, 11.43], [7.77, 7.882, 12.236], [6.648, 4.995, 9.94], [5.069, 8.29, 11.833], [0.349, 4.264, 12.439], [2.762, 4.13, 9.902], [1.623, 5.26, 12.083], [2.347, 10.496, 7.237], [6.698, 1.972, 11.903], [4.578, 6.407, 7.716], [9.276, 3.49, 9.935], [0.023, 3.758, 10.899], [5.596, 4.031, 10.706], [9.256, 1.8, 12.889], [7.896, 7.128, 7.884], [5.435, 1.147, 6.648], [3.135, 2.264, 6.14], [9.962, 4.317, 6.928], [8.101, 10.349, 11.812], [4.354, 2.448, 8.542], [2.32, 7.533, 7.626], [6.473, 6.124, 5.957], [8.878, 5.3, 6.204], [1.109, 0.936, 5.12], [4.065, 8.537, 9.342], [0.96, 6.769, 8.101], [9.624, 3.639, 8.375], [4.681, 8.892, 6.851], [5.628, 5.337, 7.108], [1.936, 1.758, 9.184], [3.78, 10.468, 5.042], [10.294, 8.796, 11.685], [0.537, 6.402, 16.311], [0.933, 9.954, 9.537], [5.722, 5.642, 22.948], [6.977, 2.14, 24.529], [8.803, 3.634, 19.352], [5.906, 2.187, 20.726], [8.445, 5.644, 23.134], [5.723, 2.14, 22.947], [5.685, 0.391, 24.904], [3.233, 7.413, 19.748], [5.683, 7.396, 24.903], [2.294, 3.92, 17.485], [3.084, 0.471, 17.419], [9.806, 3.802, 21.225], [0.43, 3.892, 24.896], [9.561, 7.392, 23.422], [1.843, 3.974, 20.866], [6.949, 7.325, 20.53], [7.074, 4.226, 20.333], [3.207, 0.26, 19.436], [8.535, 0.398, 19.8], [6.979, 9.138, 24.529], [2.022, 8.996, 19.215], [3.197, 2.143, 23.143], [5.725, 9.137, 22.946], [9.56, 3.892, 23.421], [0.431, 0.391, 24.896], [9.816, 9.349, 19.256], [8.447, 9.141, 23.135], [9.836, 5.52, 19.283], [4.627, 2.298, 19.185], [4.309, 7.395, 23.434], [7.166, 9.572, 19.062], [8.126, 7.39, 24.952], [2.872, 3.892, 24.956], [4.548, 7.427, 21.331], [5.684, 3.894, 24.904], [4.588, 0.454, 21.119], [8.124, 3.892, 24.948], [1.722, 9.141, 24.529], [9.841, 0.37, 21.364], [0.43, 7.392, 24.896], [1.826, 0.288, 21.016], [7.414, 2.032, 19.19], [3.237, 3.854, 19.383], [4.525, 9.042, 19.291], [0.793, 2.092, 20.876], [0.473, 5.636, 22.94], [4.46, 5.675, 19.318], [1.723, 5.64, 24.528], [6.978, 5.642, 24.529], [9.846, 7.396, 21.265], [7.087, 0.433, 21.202], [9.459, 3.876, 17.45], [9.56, 0.393, 23.423], [3.195, 9.144, 23.143], [2.871, 0.393, 24.958], [3.195, 5.644, 23.142], [0.47, 2.14, 22.941], [8.126, 0.391, 24.951], [4.311, 0.393, 23.434], [2.119, 2.058, 19.325], [5.804, 5.671, 20.851], [0.63, 9.085, 20.811], [5.949, 9.193, 20.736], [4.311, 3.894, 23.432], [1.873, 7.376, 21.207], [0.599, 5.099, 17.616], [9.729, 4.919, 13.298], [0.472, 9.137, 22.941], [8.443, 2.141, 23.135], [1.724, 2.142, 24.528], [2.869, 7.392, 24.956], [0.606, 5.728, 20.862], [1.655, 8.848, 16.01], [1.067, 2.948, 13.156], [3.77, 0.406, 13.478], [3.483, 5.279, 14.378], [7.52, 3.722, 14.514], [8.422, 7.605, 18.842], [8.762, 7.1, 14.779], [6.073, 6.25, 13.332], [9.963, 1.934, 19.341], [1.875, 5.925, 19.114], [1.304, 1.774, 17.013], [4.616, 3.862, 21.28], [5.882, 0.779, 16.946]]}, "structure_after_r2SCAN": {"cell_angstrom": [10.5, 10.5, 30.0], "elements": "O O Si O O O O O O O Si O O O Si Si O O Si Si O O Si Si O O Si O Si Si O Si Si Si Si Si O Si Si O Si O Si O O O O O Si O O O O O O Si O O O O O O O Si O O Si O O O O O O Hf Hf Hf O O O Hf O O O O O Hf O O O Hf Hf Hf O O O Hf O O O O O Hf O O O O O O O Hf O O O O Hf O Hf O O Hf Hf O O O Hf O O O O O Hf O Hf Hf Hf Hf O Hf O O O Hf O Hf Cs O Cs Cs Cs Pb Cs O O O Pb O Cs", "tags": "1010001011010010111101101000001110001111111110101111000010000010000101112211222121112211111212222121121221212212111112122111222222211112111222211111111111111", "positions_angstrom": [[8.397, 8.788, 9.86], [10.096, 2.97, 5.966], [1.021, 9.709, 11.132], [10.276, 7.886, 8.089], [8.275, 9.634, 7.445], [0.673, 5.413, 7.207], [8.157, 4.606, 10.349], [6.567, 9.819, 5.3], [1.144, 6.257, 9.635], [0.929, 0.593, 11.96], [7.968, 6.648, 6.314], [6.348, 6.484, 10.524], [10.433, 0.871, 7.51], [6.603, 4.826, 8.307], [6.25, 7.154, 12.03], [10.237, 1.318, 5.955], [4.81, 3.189, 13.259], [0.567, 0.725, 14.589], [8.145, 1.469, 11.689], [2.213, 5.486, 10.583], [8.426, 7.992, 5.459], [3.992, 2.063, 11.024], [5.255, 2.875, 11.786], [3.906, 7.888, 7.865], [3.429, 6.522, 10.854], [9.047, 0.356, 5.331], [1.273, 0.52, 8.341], [5.052, 3.951, 6.485], [8.095, 9.594, 5.833], [8.754, 8.41, 8.397], [8.676, 2.012, 10.256], [3.745, 8.102, 10.855], [3.229, 2.607, 9.681], [2.573, 0.771, 5.801], [4.541, 2.48, 6.936], [5.128, 10.182, 5.966], [2.46, 8.971, 11.44], [0.288, 1.48, 13.229], [8.652, 8.941, 11.41], [7.722, 7.914, 12.201], [6.651, 5.009, 9.94], [5.037, 8.318, 11.817], [0.356, 4.251, 12.421], [2.768, 4.148, 9.872], [1.643, 5.228, 12.072], [2.347, 10.496, 7.237], [6.637, 1.963, 11.949], [4.578, 6.407, 7.716], [9.261, 3.508, 9.934], [0.024, 3.728, 10.889], [5.618, 4.021, 10.695], [9.198, 1.857, 12.883], [7.896, 7.128, 7.884], [5.435, 1.147, 6.648], [3.135, 2.264, 6.14], [9.962, 4.317, 6.928], [8.102, 10.377, 11.809], [4.354, 2.448, 8.542], [2.32, 7.533, 7.626], [6.473, 6.124, 5.957], [8.878, 5.3, 6.204], [1.109, 0.936, 5.12], [4.05, 8.558, 9.335], [0.96, 6.769, 8.101], [9.624, 3.639, 8.375], [4.681, 8.892, 6.851], [5.628, 5.337, 7.108], [1.931, 1.761, 9.178], [3.78, 10.468, 5.042], [10.263, 8.787, 11.668], [0.641, 6.462, 16.222], [0.915, 9.956, 9.529], [5.718, 5.774, 22.885], [6.972, 2.272, 24.467], [8.802, 3.772, 19.284], [5.904, 2.325, 20.658], [8.441, 5.776, 23.072], [5.718, 2.273, 22.885], [5.68, 0.523, 24.842], [3.223, 7.539, 19.699], [5.679, 7.529, 24.841], [2.322, 4.041, 17.437], [3.099, 0.618, 17.374], [9.795, 3.935, 21.158], [0.426, 4.025, 24.833], [9.557, 7.524, 23.36], [1.835, 4.109, 20.812], [6.948, 7.458, 20.455], [7.066, 4.374, 20.252], [3.208, 0.38, 19.39], [8.52, 0.533, 19.743], [6.975, 9.271, 24.467], [2.011, 9.128, 19.164], [3.193, 2.275, 23.081], [5.721, 9.27, 22.883], [9.555, 4.024, 23.359], [0.426, 0.524, 24.834], [9.801, 9.474, 19.194], [8.442, 9.274, 23.073], [9.828, 5.659, 19.219], [4.636, 2.446, 19.12], [4.305, 7.527, 23.371], [7.147, 9.717, 18.996], [8.122, 7.523, 24.89], [2.867, 4.025, 24.893], [4.546, 7.556, 21.268], [5.679, 4.027, 24.842], [4.591, 0.592, 21.04], [8.12, 4.024, 24.885], [1.718, 9.273, 24.466], [9.837, 0.503, 21.299], [0.425, 7.524, 24.834], [1.825, 0.42, 20.958], [7.407, 2.168, 19.14], [3.244, 3.984, 19.348], [4.516, 9.161, 19.23], [0.783, 2.222, 20.817], [0.469, 5.768, 22.877], [4.453, 5.806, 19.258], [1.719, 5.772, 24.465], [6.974, 5.774, 24.466], [9.837, 7.532, 21.199], [7.092, 0.559, 21.156], [9.464, 4.008, 17.383], [9.556, 0.525, 23.361], [3.19, 9.277, 23.081], [2.866, 0.525, 24.896], [3.191, 5.776, 23.079], [0.465, 2.272, 22.879], [8.122, 0.523, 24.888], [4.307, 0.525, 23.372], [2.12, 2.188, 19.276], [5.801, 5.807, 20.79], [0.621, 9.22, 20.749], [5.946, 9.322, 20.665], [4.307, 4.027, 23.37], [1.868, 7.51, 21.154], [0.618, 5.207, 17.561], [9.732, 4.947, 13.243], [0.468, 9.27, 22.879], [8.439, 2.274, 23.072], [1.72, 2.274, 24.465], [2.865, 7.525, 24.894], [0.597, 5.863, 20.8], [1.627, 8.983, 16.11], [1.037, 2.933, 13.167], [3.645, 0.514, 13.53], [3.462, 5.36, 14.419], [7.476, 3.913, 14.502], [8.411, 7.732, 18.766], [8.988, 7.227, 14.624], [6.033, 6.293, 13.317], [9.963, 2.067, 19.272], [1.868, 6.056, 19.061], [1.326, 1.933, 16.988], [4.612, 3.996, 21.215], [5.911, 0.977, 16.845]]}, "run_times": ["melt and quench of 2 cells with the learned potential PET-MAD, 64 runs (157 atoms): 2,016 to 4,639 s each on 4 vCPUs (AMD EPYC, Intel Xeon).", "r²SCAN relaxation, 127 runs (157 atoms): 111 to 1,214 s each on 16 vCPUs (AMD EPYC, Intel Xeon).", "HSE06 single point, 4 runs (157 atoms): 427 to 659 s each on 16 vCPUs (AMD EPYC)."]}